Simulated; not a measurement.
{"formula": "Li3Ca2TaO6", "space_group": "C2/m", "property": "effective masses", "method": {"name": "r²SCAN without spin–orbit coupling or phonons, as the bare bands' conductivity masses, averaged over each edge's carriers at 300 K", "program": "The DFT code and BoltzTraP2 26.3.1", "known_error": "In our tests against HSE06 with spin–orbit coupling, r²SCAN's mean masses were 8% off for the electrons of 12 semiconductors and 13% off for the holes of nine, which were mostly too light."}, "notes": ["A carrier's mass is the harmonic mean over directions.", "The distance to the next band is the least at one k-point, among the states within 0.1 eV of the edge.", "Spin–orbit coupling on its heavy atoms can change the masses markedly.", "Coordinates of k are in the reciprocal axes of the conventional cell.", "The remaining notes are on the crystal's structure and ground state.", "In a wide-gap oxide of Ti, V, Nb, Ta, Mo or W, the gap in r²SCAN is typically 0 to 15% below the measured edge of absorption, by our tests."], "structure": {"cell": {"a": 5.557, "b": 10.012, "c": 5.202, "beta": 108.53}, "sites": [["Li", "2a", 0, 0, 0], ["Li", "4g", 0, 0.371, 0], ["Ca", "4h", 0, 0.17, 0.5], ["Ta", "2d", 0, 0.5, 0.5], ["O", "4i", 0.2717, 0, 0.7317], ["O", "8j", 0.2131, 0.3576, 0.7344]], "relaxed_in": "r²SCAN", "starting_structure": "a calculated one from the Alexandria database"}, "values": {"electron_mass_mₑ": 1.8, "electron_masses_by_direction_mₑ": {"at 5° from the normal to the bc plane": 1.5, "along b": 1.8, "at 5° from c": 2.0}, "electron_density_of_states_mass_mₑ": 3.3, "effective_density_of_conduction_states_at_300_K_per_cm3": 1.5e+20, "conduction_bottom_at": "zone-boundary point k = (0, 1, 0)", "distance_to_the_next_conduction_band_eV": 0.14, "hole_mass_mₑ": 2.7, "hole_masses_by_direction_mₑ": {"at 6° from the normal to the ab plane": 1.4, "at 6° from a": 5.0, "along b": 5.0}, "hole_density_of_states_mass_mₑ": 6.6, "effective_density_of_valence_states_at_300_K_per_cm3": 4.3e+20, "valence_top_at": "near k = (0.25, 0, −0.06)", "distance_to_the_next_valence_band_eV": 0.03}, "ground_state": {"method": "r²SCAN", "program": "dft", "energy_above_hull_meV_per_atom": 40, "magnetic_order": "none"}, "notes_on_the_results": {"notes": ["The valence band comes within 0.02 eV of its top at Γ too."]}, "run_times": {"this_property": ["r²SCAN single point with band energies, 5 runs (12 atoms, 80 k-points): from 4 s (bands at 263 k-points) to 10 s (bands at 320 k-points) on 16 vCPUs, summing to 38 s.", "r²SCAN single point with band energies (12 atoms, 80 k-points, bands at 1 k-point): 4 s on 4 vCPUs (AMD EPYC).", "BoltzTraP2, band interpolation and Boltzmann transport (12 atoms, 8 bands, 652 irreducible k-points): 13 s on 4 vCPUs (AMD EPYC).", "Together these used 11 vCPU-minutes."]}}